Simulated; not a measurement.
{"formula": "Sc4CoIr2", "space_group": "R-3m", "property": "altermagnetism and spin splitting", "method": {"name": "r²SCAN", "program": "dft", "known_error": "Its classing of a given order agreed with a second analysis for all 137 antiferromagnets in our tests, so it is as sure as the calculated order and structure."}, "notes": ["The values leave out spin–orbit coupling.", "The remaining notes are on the crystal's structure and ground state.", "r²SCAN puts the magnetic metals Cr, Fe and Co too low in energy beside many of their compounds, so one that has been made can seem unstable, most of all where that element is among its competing phases.", "r²SCAN can give a metal moments that are too large, or that the real one lacks, and can choose the wrong order."], "caution": "The crystal's structure or ground state is in some doubt; see the notes after the results.", "values": {"is_altermagnet": false, "largest_spin_moment_within_a_sphere_μB": 1.22}, "structure": {"cell": {"a": 4.502, "c": 21.918}, "sites": [["Sc", "6c", 0, 0, 0.126], ["Sc", "6c", 0, 0, 0.3768], ["Co", "3a", 0, 0, 0], ["Ir", "6c", 0, 0, 0.252]], "relaxed_in": "r²SCAN", "starting_structure": "a calculated one from the Alexandria database"}, "ground_state": {"method": "r²SCAN", "program": "dft", "energy_above_hull_meV_per_atom": 50, "magnetic_order": "antiferromagnetic"}, "notes_on_the_results": {"notes": ["In the calculated order, spins are opposed in 2/3 of the Co–Co pairs at 4.50 Å. The real crystal's pattern can be another.", "It isn't an altermagnet, since a translation takes one spin's atoms to the other's, which makes the two spins' bands the same at every k-point. None of the orders that were searched is one.", "The remaining notes are on the crystal's structure and ground state.", "In its magnetic order, a distortion strains the crystal by up to 0.5%, which is averaged out in the structure that is given.", "Spin–orbit coupling takes the ground state's density of states at the Fermi level from 0.56 to 0.67 per eV per atom."]}}